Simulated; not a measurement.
{"formula": "LiCa2PuO6", "space_group": "P2_1/c", "property": "magnetic ground state among collinear orders", "method": {"name": "r²SCAN+U (U = 1 eV on Pu)", "program": "dft", "known_error": "Our tests don't give its error for the magnetic order of a compound of Np or Pu, and it can choose the wrong order, or give one to a crystal that really has none."}, "notes": ["The moments are spins alone, and a site's is that within a sphere whose radius is about 0.4 of its atom's shortest bond.", "A label such as O1 counts that element's sites, in the structure's order.", "The values with spin–orbit coupling rest on a further run, with no atom moved and the spins started along c. All the others leave it out. A small change in an actinide's spin doesn't show that the coupling matters little.", "The moments on plutonium are the spins alone, without the orbital moment, which opposes the spin and is usually as large or larger. The real moments on plutonium, and their order, may be quite different, or they may vanish.", "With spin–orbit coupling a gap in r²SCAN+U is usually too narrow, so it needn't be nearer the real one than the gap without."], "caution": "Some of these results are doubtful; see the notes after them.", "values": {"magnetic_order": "ferromagnetic", "kind_of_order_is_decided_in_this_method": false, "net_moment_μB_per_formula_unit": 1.0, "magnetisation_T": 0.093, "site_moments_μB": {"Pu": 1.22, "O1": -0.08, "O2": -0.08, "O3": -0.08}, "with_spin_orbit": {"sizes_of_spin_moments_μB": {"Pu": 1.12}, "net_spin_moment_μB_per_formula_unit": 0.98}, "without_it_on_the_same_k_points": {"sizes_of_spin_moments_μB": {"Pu": 1.22}, "net_spin_moment_μB_per_formula_unit": 1.0}, "list_of_orders": [{"order": "parallel spins", "energy_meV_per_magnetic_atom": 0}, {"order": "spins opposed in none of the Pu–Pu pairs at 5.54 Å, half at 5.56 Å and all at 5.73 Å", "energy_meV_per_magnetic_atom": 0.2}, {"order": "spins opposed in all of the Pu–Pu pairs at 5.54 Å, none at 5.56 Å and none at 5.73 Å", "energy_meV_per_magnetic_atom": 0.2}, {"order": "spins opposed in none of the Pu–Pu pairs at 5.54 Å, half at 5.56 Å and none at 5.73 Å", "energy_meV_per_magnetic_atom": 0.3}]}, "structure": {"cell": {"a": 5.536, "b": 5.729, "c": 9.536, "beta": 123.81}, "sites": [["Li", "2a", 0, 0, 0], ["Ca", "4e", 0.2216, 0.0599, 0.7428], ["Pu", "2d", 0.5, 0, 0.5], ["O", "4e", 0.1594, 0.1915, 0.4502], ["O", "4e", 0.2469, 0.7163, 0.4336], ["O", "4e", 0.3768, 0.0463, 0.2627]], "relaxed_in": "r²SCAN+U (U = 1 eV on Pu)", "starting_structure": "a calculated one from the Alexandria database"}, "ground_state": {"method": "r²SCAN+U", "program": "dft", "energy_above_hull_meV_per_atom": 9}, "notes_on_the_results": {"notes": ["By their coarse meshes of k-points, the list's energies can be several meV off.", "The lowest orders that were compared lie within 1 meV per magnetic atom of each other, so in this method the crystal would order only below about 10 K, if at all, unless other pairs of spins couple more strongly.", "The magnetic order is undecided, since the lowest states are too close to rank with confidence. One of them has opposed spins and no net moment, and the values are for another.", "This is the lowest state found from nine collinear starts. The list's distances and energies, per Pu, are from rougher runs with fewer k-points, on the structure relaxed from parallel spins. With the full k-points, and relaxed only where that promised a gain, the best other state of short period (spins opposed in all of the pairs at 5.54 Å, none at 5.56 Å and none at 5.73 Å) lies 0.3 meV per Pu higher. An order that turns over less often, as with two layers up and two down, or unevenly, as with one spin in four, lies closer to parallel spins, at +0.2 meV per Pu with the full k-points, but isn't counted as the best other state. The gap depends on the order: in r²SCAN+U and on the same k-points, another state, with opposed spins and no net moment, has a gap that is 0.12 eV wider. The list leaves out further states, from +0.4 up.", "The electrons with a U may settle in several states, and this is the lowest that a search found in this cell."]}}